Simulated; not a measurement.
{"material": "amorphous Ta₆₄Si₁₉Te₁₇ oxide", "family": "optical oxide films and glasses", "design": {"base": "Ta", "second": "Si", "second_percent": 19, "third": "Te", "third_percent": 17, "fourth": null, "fourth_percent": 0}, "nominal_atomic_percent": {"O": 69.88, "Si": 5.72, "Ta": 19.28, "Te": 5.12}, "method": "One cell of this glass, which learned potentials quenched from the melt and DFT then relaxed. One cell's values scatter about the glass's. Springs kept the hot anions from pairing. So fast a quench leaves more disorder than a real glass has, and the composition may really crystallise or unmix. VASP then calculated the cells in r²SCAN+rVV10 at one k-point, without spin. A cell counts as relaxed if no force is over 0.15 eV/Å. A learned potential proposes how the ions follow a strain or a field, and directions in which it slides are pinned. That can leave one cell's modulus a fifth too high. The moduli are Voigt's averages, an upper bound. Neighbours are counted within 1.32 times the cation's usual distance to its three nearest anions, and their means are over the cations. The mean bond length averages each kind of bond's median. The formation energy is from the elements' crystals and molecules, whose runs had their own cutoff and k-meshes, with no correction. The electrons' responses are plain r²SCAN's. The spectrum is of independent electrons on a finer mesh, with the empty bands raised by HSE06's shift. Tauc's line is fitted where α is 30,000 to 200,000 per cm, and no gap is given where it ends well below the cells' lowest transitions. The index is at 633 nm, from ε∞ in a finite field, with that spectrum's dispersion.", "check_against_measurements": {"summary": "Against measurements on dense films and bulk glasses of oxides and oxynitrides, this method's mean error, and its root-mean-square error in a change, were: density 1% low and 5% (45 cases); Young's modulus 18% low and 21% (29 cases); index 1% high and 3% (34 cases); dielectric constant κ 3% low and 37% (76 cases); Tauc gap 13% low and 23% (31 cases, and 1 with no value). Over amorphous materials of all sorts, they were 1% high and 2% for 50 bond lengths, and 1% high and 13% for 53 coordination numbers. No formation energy or thermal conductivity was compared.", "properties": {"density": {"bar": "met", "least_change_taken_as_resolved": "12%"}, "Young's modulus": {"bar": "missed, with an error in a change of 21% (23% among films), against a bar of 11% and 64% for predicting no change", "least_change_taken_as_resolved": "26%"}, "refractive index": {"bar": "missed, with an error in a change of 4.1% among films, against a bar of 3.5% and 19% for predicting no change", "least_change_taken_as_resolved": "7%"}, "dielectric constant κ": {"bar": "missed, with an error in a change of 37% (45% among films), against a bar of 15% and 90% for predicting no change", "least_change_taken_as_resolved": "57%"}, "Tauc gap": {"bar": "missed, with an error in a change of 23%, against a bar of 9% and 39% for predicting no change", "least_change_taken_as_resolved": "26%"}, "mean bond length": {"bar": "missed, with an error in a change of 2.7% among films, against a bar of 2% and 22% for predicting no change", "least_change_taken_as_resolved": "4%"}, "mean coordination number": {"bar": "missed, with an error in a change of 13% (15% among films), against a bar of 10% and 69% for predicting no change", "least_change_taken_as_resolved": "17%"}}}, "atoms_in_the_cell": {"O": 72, "Si": 6, "Ta": 20, "Te": 5}, "density_g_per_cm3": 6.048, "youngs_modulus_gpa": 80.579, "mean_coordination": 4.903, "mean_bond_length_angstrom": 1.891, "formation_energy_ev_per_atom": -2.706, "static_dielectric_constant": 13.304, "refractive_index": 1.952, "tauc_gap_ev": 4.51, "bulk_modulus_gpa": 49.463, "shear_modulus_gpa": 32.796, "electronic_dielectric_constant": 3.66, "hse06_gap_between_levels_at_gamma_ev": 4.539, "failures": [], "structure_from_the_learned_potential": {"cubic_cell_side_angstrom": 11.492, "positions_angstrom": {"O": [[4.074, 3.342, 10.056], [7.806, 5.165, 4.129], [6.047, 1.764, 3.253], [0.142, 2.436, 2.407], [10.17, 0.427, 11.247], [10.482, 11.254, 2.63], [6.859, 2.818, 9.135], [9.941, 7.354, 9.165], [4.076, 0.574, 5.465], [2.705, 4.523, 6.952], [2.08, 1.309, 10.416], [5.314, 8.861, 1.219], [10.693, 2.108, 7.7], [6.455, 2.355, 0.154], [3.682, 5.816, 5.002], [0.889, 6.721, 5.021], [9.822, 3.973, 5.254], [2.604, 8.314, 3.759], [7.306, 7.262, 8.455], [9.122, 3.128, 0.259], [7.272, 2.935, 5.404], [4.028, 6.912, 2.405], [6.769, 0.122, 5.23], [2.396, 1.796, 3.956], [0.338, 3.531, 11.33], [0.063, 6.298, 11.442], [9.538, 4.81, 9.776], [6.606, 5.419, 9.947], [3.565, 10.872, 1.983], [3.038, 4.649, 2.634], [0.839, 4.172, 4.059], [7.95, 5.143, 6.768], [1.911, 10.762, 4.04], [5.405, 4.574, 0.791], [10.179, 4.798, 2.057], [1.396, 3.45, 8.871], [6.488, 7.081, 5.378], [11.492, 0.405, 5.211], [1.818, 10.728, 6.994], [4.134, 11.277, 10.937], [4.862, 6.993, 8.066], [5.944, 0.307, 9.142], [2.509, 8.457, 0.913], [9.084, 9.483, 0.823], [8.057, 8.92, 4.754], [1.173, 6.469, 2.278], [0.609, 8.44, 8.083], [2.539, 4.866, 0.007], [8.107, 1.023, 1.428], [10.454, 10.741, 7.636], [6.762, 10.573, 11.234], [5.725, 1.784, 7.105], [2.732, 2.299, 1.157], [7.176, 7.864, 10.877], [4.389, 6.777, 11.001], [11.09, 9.065, 5.055], [10.309, 7.15, 6.613], [0.038, 9.024, 2.273], [0.472, 5.763, 8.127], [5.132, 9.301, 9.6], [8.944, 6.237, 0.237], [7.432, 7.597, 2.352], [1.784, 2.094, 6.564], [11.487, 9.12, 11.194], [9.855, 6.982, 4.065], [1.111, 11.22, 0.865], [7.185, 10.385, 2.471], [8.194, 0.865, 7.968], [4.359, 3.246, 5.082], [5.297, 4.766, 6.863], [8.99, 2.473, 3.315], [5.036, 9.354, 3.935]], "Si": [[3.973, 4.553, 5.956], [8.219, 4.228, 5.436], [11.089, 7.097, 8.043], [5.482, 10.755, 10.253], [6.713, 1.433, 8.295], [10.959, 7.451, 5.17]], "Ta": [[5.634, 1.809, 5.226], [0.107, 10.479, 3.943], [2.757, 0.449, 0.582], [2.207, 0.611, 5.562], [3.839, 9.035, 2.381], [6.403, 6.281, 7.027], [0.77, 7.816, 0.962], [1.897, 3.079, 2.829], [3.913, 5.611, 1.01], [2.064, 3.183, 10.555], [6.719, 10.098, 4.195], [7.23, 9.106, 0.924], [10.51, 3.62, 3.416], [10.393, 4.781, 0.059], [5.819, 3.703, 10.486], [10.726, 10.47, 0.86], [2.361, 6.481, 3.78], [8.5, 6.375, 9.949], [7.967, 7.08, 4.005], [5.555, 7.482, 9.726]], "Te": [[9.745, 0.898, 6.741], [7.363, 2.65, 2.208], [8.516, 1.453, 11.097], [0.661, 10.302, 8.408], [0.899, 3.946, 7.131]]}}, "structure_relaxed_by_dft": {"cubic_cell_side_angstrom": 11.526, "positions_angstrom": {"O": [[4.075, 3.312, 10.098], [7.85, 5.165, 4.155], [6.069, 1.724, 3.264], [0.129, 2.427, 2.424], [10.142, 0.395, 11.274], [10.521, 11.294, 2.624], [6.849, 2.863, 9.135], [9.976, 7.358, 9.19], [4.06, 0.585, 5.474], [2.705, 4.524, 6.97], [2.087, 1.302, 10.422], [5.345, 8.887, 1.241], [10.733, 2.12, 7.714], [6.502, 2.393, 0.133], [3.673, 5.82, 5.016], [0.893, 6.73, 5.016], [9.838, 3.922, 5.281], [2.603, 8.354, 3.764], [7.341, 7.269, 8.488], [9.182, 3.111, 0.277], [7.272, 2.928, 5.416], [4.023, 6.94, 2.427], [6.779, 0.108, 5.248], [2.384, 1.814, 3.963], [0.346, 3.547, 11.377], [0.064, 6.3, 11.482], [9.559, 4.808, 9.812], [6.618, 5.446, 9.985], [3.529, 10.887, 1.967], [3.023, 4.681, 2.629], [0.82, 4.184, 4.06], [7.975, 5.124, 6.802], [1.931, 10.803, 4.067], [5.376, 4.587, 0.787], [10.211, 4.793, 2.065], [1.395, 3.472, 8.891], [6.515, 7.071, 5.399], [0.0, 0.417, 5.201], [1.785, 10.802, 7.032], [4.196, 11.341, 10.988], [4.908, 7.034, 8.091], [6.034, 0.319, 9.202], [2.531, 8.452, 0.883], [9.125, 9.491, 0.862], [8.076, 8.909, 4.784], [1.177, 6.497, 2.278], [0.568, 8.513, 8.073], [2.553, 4.877, 11.506], [8.099, 1.032, 1.425], [10.457, 10.816, 7.644], [6.816, 10.604, 11.302], [5.736, 1.745, 7.12], [2.71, 2.302, 1.147], [7.223, 7.887, 10.912], [4.426, 6.811, 11.037], [11.142, 9.088, 5.059], [10.352, 7.165, 6.625], [0.081, 9.068, 2.274], [0.5, 5.81, 8.157], [5.211, 9.348, 9.644], [8.977, 6.24, 0.243], [7.463, 7.603, 2.356], [1.753, 2.139, 6.553], [11.519, 9.139, 11.223], [9.896, 6.993, 4.075], [1.102, 11.262, 0.832], [7.231, 10.39, 2.505], [8.238, 0.928, 7.98], [4.374, 3.258, 5.097], [5.294, 4.781, 6.899], [8.987, 2.464, 3.314], [5.043, 9.395, 3.924]], "Si": [[3.979, 4.561, 5.976], [8.236, 4.212, 5.461], [11.13, 7.133, 8.062], [5.544, 10.805, 10.307], [6.743, 1.459, 8.321], [11.0, 7.474, 5.18]], "Ta": [[5.626, 1.788, 5.244], [0.12, 10.506, 3.94], [2.761, 0.455, 0.557], [2.178, 0.626, 5.578], [3.846, 9.061, 2.387], [6.433, 6.275, 7.054], [0.778, 7.839, 0.944], [1.889, 3.098, 2.831], [3.903, 5.657, 0.996], [2.063, 3.186, 10.583], [6.737, 10.103, 4.227], [7.268, 9.122, 0.948], [10.527, 3.609, 3.427], [10.417, 4.793, 0.066], [5.818, 3.724, 10.515], [10.759, 10.502, 0.867], [2.375, 6.502, 3.775], [8.525, 6.389, 9.977], [8.002, 7.086, 4.018], [5.603, 7.514, 9.76]], "Te": [[9.761, 0.937, 6.754], [7.374, 2.634, 2.246], [8.528, 1.472, 11.143], [0.614, 10.362, 8.421], [0.901, 3.977, 7.156]]}}, "run_times": ["melt and quench on the learned potential PET-MAD-S 1.6 (with VASP's single points, to correct its pressure), 6 runs (96 to 103 atoms): 4,398 to 14,898 s each on 4 vCPUs (AMD EPYC, Intel Xeon).", "r²SCAN+rVV10 relaxation in VASP, 6 runs (96 to 103 atoms): 703 to 2,202 s each on 16 vCPUs (AMD EPYC, Intel Xeon).", "r²SCAN response to a field in VASP, 4 runs (96 to 103 atoms): 2,339 to 4,453 s each on 16 vCPUs (AMD EPYC, Intel Xeon).", "r²SCAN+rVV10 force constants in VASP, 4 runs (96 to 103 atoms): 499 to 1,254 s each on 16 vCPUs (AMD EPYC, Intel Xeon).", "r²SCAN+rVV10 elastic constants in VASP, 6 runs (96 to 103 atoms): 797 to 2,314 s each on 16 vCPUs (AMD EPYC, Intel Xeon).", "HSE06 levels in VASP, 4 runs (96 to 103 atoms): 250 to 337 s each on 16 vCPUs (AMD EPYC, Intel Xeon).", "r²SCAN optical spectrum in VASP, 4 runs (96 to 103 atoms): 526 to 862 s each on 16 vCPUs (AMD EPYC, Intel Xeon)."]}